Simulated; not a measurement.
{"property": "capture of carriers at a defect's level", "host": "tetragonal SrTiO₃", "formula": "SrTiO3", "space_group": "I4/mcm", "defect": "Au on a site of Ti", "symbol": "Au_Ti", "level": "(0/-1)", "series": ["Capture at the levels of Au_Ti in tetragonal SrTiO₃", "Capture at the (0/-1) level of Au_Ti in tetragonal SrTiO₃, alone and with a neighbouring defect", "Capture at the (0/-1) level of defects on a site of Ti in tetragonal SrTiO₃", "Capture at the (0/-1) level of Au on a cation's site, in several hosts"], "method": "Every value is calculated by DFT, and not measured, in our plane-wave PAW DFT code. Each is under its method's name: the screened hybrid HSE06; DD-r²SCAN, which is r²SCAN with a share of 1/ε∞ = 0.177 of unscreened exact exchange; the middle-range hybrid HISS; or plain r²SCAN, whose gap is too narrow. The cell has 130 sites, on r²SCAN's lattice, with one mean-value k-point and smooth cutoffs centred on 510 eV (HSE06 and HISS) and 540 eV (DD-r²SCAN and r²SCAN). Each charge's start came from a search of many sites, shapes and spins in r²SCAN and HSE06. HSE06 relaxed those starts. To find two states that a downhill path joins, one charge's structure is then given the other charge and relaxed. Each method relaxed both states at those spins, and followed each along the line through the minima, with closed shells kept unpolarised. Lower electronic states were searched for at both minima's structures, and not at the other points. The points take a looser SCF tolerance than the default, which moved a test's energy by under 0.2 meV. Where the carrier leaves its orbital on the defect, the difference of the two curves is extended as a straight line. Levels have Kumagai and Oba's correction (Phys. Rev. B 89, 195205), and count from that method's own band edges. The ions beyond the cell are added, as a second vibration that a point charge displaces, to the relaxation energies, Huang–Rhys factors, light, barriers and cross-sections. Cross-sections follow Alkauskas, Yan and Van de Walle (Phys. Rev. B 90, 075202), on each method's anharmonic curves. All take HSE06's electron–phonon coupling with the bands within 26 meV of the edge, uncorrected for the cell's charge, and a point charge's Sommerfeld factor at HSE06's harmonic mean mass. That analysis is by our own code. There is no spin–orbit coupling, dispersion term, vibrational entropy or narrowing of the gap by vibrations.", "lab_check": {"result": "This kind missed most of the marks that were set before it was compared with measurements. Only its levels passed. The figures are HSE06's, mostly for Si, Ge and GaN, and no gate oxide or silicon nitride was checked.", "levels": "Passed in HSE06 and DD-r²SCAN, and missed in the other two. 55 of 57 were found, and missed by 0.13 eV on average (10% of the gap), and by up to 0.67. DD-r²SCAN's missed by 0.13, HISS's by 0.18 and r²SCAN's by 0.28. Differences within a host missed by 0.14 eV, which is 90% of their mean size, though those over 0.2 eV had the right sign in 93% of pairs. The only three in oxides (Ga₂O₃ and ZnO) were all about 0.4 eV too shallow (34 to 71% of their depth). HSE06's gaps of GaN and AlN are 8% too narrow, and the other hybrids' 5 to 16% too wide. Oxides' gaps may be further off.", "relaxation_energies": "Missed. 20 were too large by 0.17 eV on average (53% of the measured mean), as an offset and not a factor, and the other hybrids' were larger still. In GaN about 0.07 eV of that comes from how the measured ones are defined. Changes within a host were good to 28%, and those over 0.1 eV had the right sign in 96% of pairs. Ten phonon energies were 37% too low, largely as they leave out the ions beyond the cell.", "light": "Missed. All 16 energies were too low, by 0.45 eV on average (17%; DD-r²SCAN's missed by 12% and HISS's by 11%) and by up to 1.3 in ZnO, though changes over 0.2 eV within a host all had the right sign. Ten widths in GaN were within 11% on average, but their order was unreliable.", "cross_sections": "Missed badly. 30 of 44 got a value. The 16 that release under three times their relaxation energy were off by a median factor of 10, and by up to 10⁵. The other 14 were off by a median factor of about 6,000, and by up to 10¹⁰ or more, nearly all too low, as were all 7 at attractive centres.", "barriers": "Missed. The cross-sections' own had a value for only 11, which missed by 0.02 eV on average, or as much as their size. Of the 16 classical barriers on the curves, 8 were under 0.1 eV, and the rest were 0.12 to 2.3 eV. So a high barrier or a small cross-section here doesn't show that the real capture is slow."}, "known_error": "A random sample, of 69 levels of 25 defects, was repeated in HSE06 in a cell about twice as large, at one k-point. In gaps over 2 eV the levels moved by 0.3% of the gap on average, the relaxation energies by 1.5% of their mean and the barriers by 5% of theirs. In narrower gaps those were 1.3%, 7% and 27%, the last mostly in a few cases. Cross-sections typically moved under twofold, but at worst by over 10⁵ (in Ge). By the later, fuller set of those repeats, about one in nine distances between the minima, and one in seven Huang–Rhys factors, moved by 10% or more. Searching 26 crossings in all coordinates changed their barriers by about 20% of their mean, and lowered 5 by over 0.1 eV. In a small cell, VASP's HSE06 repeated 172 sums of the two relaxation energies to 0.3% of their mean in the wider gaps, and to 0.5% in the narrower. In one more it ended in another electronic state, and was 55% higher. A barrier that rests on an extended curve is rough. Searching 47 defects again, with three times the random moves, found a state that was over 0.1 eV lower at 5 of their 154 stable charges (3%), all in oxides.", "definitions": "Q is the mass-weighted distance along the straight line from the higher charge's minimum (x = 0) to the lower's (x = 1). A charge's relaxation energy is its energy at the other's structure above its own minimum. Its phonon energy is from the cell's curvature along Q about that minimum, and its Huang–Rhys factor counts the phonons in its relaxation. A barrier on the curves is the least classical energy at which the two states meet, with the carrier at its band's edge. Tunnelling or a crossing off the line can make a real activation energy far lower, and a repulsive centre's field adds to it. Marcus's is (released − λ)²/4λ, for the mean relaxation energy λ, where the two are within twofold. A capture is inverted if it releases more than the final charge's relaxation energy. Light's energies are vertical ones, between the level and that band's edge. They're given where they lie in the gap and both charges keep the carrier on the defect, and don't show that it glows. A width is at half height, for a Gaussian. It takes one vibration along the line for all those in the cell, and so is narrower than they would give wherever soft and stiff ones both take part. A cross-section is for direct capture by many phonons alone, into one final structure, and is the coefficient over √(3kT/m), with the density-of-states mass. It leaves out capture through excited or hydrogen-like states, other vibrations, Auger capture and light, so a real one can be far larger. The carrier is taken to be in its band, though many oxides trap holes by themselves. A host's atom between the sites, with an empty site beside it, has sometimes just swung aside by about 1 Å, with its bonds whole. A small v is a vacancy.", "notes_with_values_in_HSE06_unless_they_name_another_method": ["This host has a very soft polar vibration, so its values depend more than most on the cell and the lattice.", "Some of these results are doubtful; see the notes after them."], "band_gap_eV": {"HSE06": 3.35, "DD-r²SCAN": 3.75, "HISS": 4.06, "r²SCAN": 2.3}, "level_above_valence_band_eV": {"HSE06": 1.78, "DD-r²SCAN": 2.05, "HISS": 2.17, "r²SCAN": 1.34}, "distance_between_the_minima_u½Å": {"HSE06": 3.81, "DD-r²SCAN": 4.43, "HISS": 4.24, "r²SCAN": 4.24}, "longest_move_of_an_atom_Å": {"HSE06": 0.36, "DD-r²SCAN": 0.41, "HISS": 0.4, "r²SCAN": 0.38}, "part_of_each_relaxation_energy_from_ions_beyond_the_cell_eV": 0.31, "states": [{"charge": 0, "net_spin_μB": 1, "structure_in_HSE06": "One Au lies on a 6-fold site of Ti, with 6 O at 1.98 to 2.15 Å.", "relaxation_energy_eV": {"HSE06": 1.18, "DD-r²SCAN": 1.2, "HISS": 1.33, "r²SCAN": 1.03}, "phonon_energy_meV": {"HSE06": 24, "DD-r²SCAN": 21, "HISS": 23, "r²SCAN": 20}, "Huang_Rhys_factor": {"HSE06": 40.0, "DD-r²SCAN": 46.0, "HISS": 48.0, "r²SCAN": 40.0}}, {"charge": -1, "net_spin_μB": 0, "structure_in_HSE06": "One Au lies on a 6-fold site of Ti, with 6 O at 1.98 to 2.35 Å.", "relaxation_energy_eV": {"HSE06": 1.24, "DD-r²SCAN": 1.25, "HISS": 1.39, "r²SCAN": 1.05}, "phonon_energy_meV": {"HSE06": 23, "DD-r²SCAN": 21, "HISS": 23, "r²SCAN": 20}, "Huang_Rhys_factor": {"HSE06": 43.0, "DD-r²SCAN": 48.0, "HISS": 51.0, "r²SCAN": 40.0}}], "electron_capture": {"reaction": "Au_Ti(0) + e⁻ → Au_Ti(-1)", "centre": "neutral", "energy_released_eV": {"HSE06": 1.58, "DD-r²SCAN": 1.7, "HISS": 1.89, "r²SCAN": 0.96}, "barrier_on_the_curves_eV": {"HSE06": 0.03, "DD-r²SCAN": 0.05, "HISS": 0.05, "r²SCAN": 0.0}, "Marcus's_barrier_eV": {"HSE06": 0.03, "DD-r²SCAN": 0.05, "HISS": 0.05, "r²SCAN": 0.0}, "emitted_light_eV": {"HSE06": 0.34, "DD-r²SCAN": 0.45, "HISS": 0.5}, "absorbed_light_that_frees_the_carrier_eV": {"HSE06": 2.76, "DD-r²SCAN": 2.9, "HISS": 3.21, "r²SCAN": 1.99}, "direct_multiphonon_cross_section_at_300_K_cm²": {"HSE06": 1.3e-15, "DD-r²SCAN": 9.8e-16, "HISS": 8e-16, "r²SCAN": 3.1e-15}, "its_range_among_the_hybrids_in_decades": 0.2, "in_HSE06": {"coupling_eV_per_u½Å": 0.0094, "coupling_taken_at": "Au_Ti(-1)", "Sommerfeld_factor_at_300_K": 1.0, "coefficient_at_300_K_cm³_per_s": 1.5e-08, "cross_section_cm²": {"150 K": 1.5e-15, "450 K": 1.2e-15}, "its_activation_energy_near_300_K_eV": -0.01}}, "hole_capture": {"reaction": "Au_Ti(-1) + h⁺ → Au_Ti(0)", "centre": "attractive", "energy_released_eV": {"HSE06": 1.78, "DD-r²SCAN": 2.05, "HISS": 2.17, "r²SCAN": 1.34}, "barrier_on_the_curves_eV": {"r²SCAN": 0.03}, "Marcus's_barrier_eV": {"HSE06": 0.07, "DD-r²SCAN": 0.14, "HISS": 0.12, "r²SCAN": 0.02}, "emitted_light_eV": {"HSE06": 0.59, "DD-r²SCAN": 0.85, "HISS": 0.84, "r²SCAN": 0.32}, "its_width_at_0_K_eV": {"DD-r²SCAN": 0.48, "HISS": 0.51}, "absorbed_light_that_frees_the_carrier_eV": {"HSE06": 3.01, "DD-r²SCAN": 3.3, "HISS": 3.56}, "doubts_on_the_cross_section": "With the coupling at Au_Ti(-1) instead, HSE06 gives 1.6e-17 cm². An attractive centre often captures much faster through its hydrogen-like states. A value over 1.3e-14 cm² passes what s-wave scattering allows at 300 K, so it only shows that the capture is very fast.", "direct_multiphonon_cross_section_at_300_K_cm²": {"HSE06": 2.9e-15, "DD-r²SCAN": 3.3e-16, "HISS": 4.9e-16, "r²SCAN": 1.7e-14}, "its_range_among_the_hybrids_in_decades": 0.9, "in_HSE06": {"coupling_eV_per_u½Å": 0.02, "coupling_taken_at": "Au_Ti(0)", "Sommerfeld_factor_at_300_K": 1.3, "coefficient_at_300_K_cm³_per_s": 1.9e-08, "cross_section_cm²": {"150 K": 2.5e-15, "450 K": 3.5e-15}, "its_activation_energy_near_300_K_eV": 0.01}}, "agreement_between_methods": {"the_level_lies": {"in the gap's upper half": "HSE06, DD-r²SCAN, HISS and r²SCAN"}, "the_lower_barrier_on_the_curves_is": {"the electron's": "HSE06, DD-r²SCAN and HISS", "neither, within 0.05 eV or both too high": "r²SCAN"}, "the_electron's_capture_is": {"inverted": "HSE06, DD-r²SCAN and HISS", "not inverted": "r²SCAN"}, "the_hole's_capture_is": {"inverted": "HSE06, DD-r²SCAN, HISS and r²SCAN"}, "range_of_λ_among_the_hybrids_as_percent_of_its_mean": 12}, "atoms_in_HSE06": {"orbital_that_takes_the_carrier": "By Löwdin's projections at x = 0.5 and one k-point, which can make like atoms differ, it has 37% on Au1 (mostly d), 18% on O5 (mostly p) and 16% on O6 (mostly p), and 4% on the half of the atoms that is furthest from the defect.", "bonds_and_near_distances_that_change_most_Å_from_0_to_-1": ["O6–Sr1 2.708 → 3.029", "O5–Sr5 2.825 → 3.099", "Sr6–O6 2.861 → 2.602", "Sr2–O7 2.777 → 2.995", "O5–Au1 2.139 → 2.354", "O6–Au1 2.152 → 2.355"], "columns": "atom | place at x = 0, in Å from the defect's middle | move to x = 1, in Å | moments at x = 0 and 1, in μB | Bader charges likewise", "nearest_atoms": ["Au1 | 0.00 0.00 0.00 | 0.00 0.01 0.01 | 0.42 0.00 | 1.56 1.30", "O1 | -1.46 1.33 0.14 | 0.05 0.07 0.10 | 0.03 0.00 | -1.21 -1.23", "O2 | 1.33 1.45 -0.18 | 0.06 -0.03 0.06 | 0.02 0.00 | -1.21 -1.23", "O3 | -1.34 -1.46 0.15 | -0.05 0.06 -0.06 | 0.02 0.00 | -1.21 -1.23", "O4 | 1.45 -1.34 -0.17 | -0.04 -0.03 -0.08 | 0.02 0.00 | -1.21 -1.22", "O5 | 0.26 -0.03 2.12 | 0.14 -0.23 0.19 | 0.19 0.00 | -1.21 -1.23", "O6 | -0.26 -0.03 -2.14 | -0.16 0.28 -0.16 | 0.17 0.00 | -1.21 -1.22", "Sr1 | 0.01 -2.72 -1.94 | -0.01 -0.01 0.01 | 0.00 0.00 | 1.64 1.64", "Sr2 | 0.01 -2.72 2.01 | -0.01 0.00 -0.01 | 0.00 0.00 | 1.64 1.64", "Sr3 | 2.78 0.05 -1.95 | 0.02 -0.01 0.00 | 0.00 0.00 | 1.64 1.64", "Sr4 | -2.79 0.04 -1.93 | -0.03 -0.02 0.01 | 0.00 0.00 | 1.64 1.63", "Sr5 | -0.01 2.78 1.97 | 0.00 0.02 0.00 | 0.00 0.00 | 1.64 1.64", "Sr6 | 0.01 2.81 -1.94 | 0.01 -0.03 0.01 | 0.00 0.00 | 1.64 1.64", "Sr7 | -2.77 0.03 2.00 | -0.02 0.00 -0.01 | 0.00 0.00 | 1.64 1.64", "O7 | 1.37 -1.45 4.07 | 0.05 0.01 0.23 | 0.00 0.00 | -1.33 -1.31"]}, "curves_in_HSE06": {"columns": "x | Q in u½Å | the cell's energy in eV above its own minimum, of Au_Ti(0) | of Au_Ti(-1). Brackets mark a point that the curve leaves out, as one charge's electrons are changing their state there or before it, and a dash one that wasn't obtained.", "points": ["-1.98 | -7.54 | 3.666 | –", "-1.14 | -4.34 | 1.278 | –", "-0.76 | -2.90 | 0.611 | (2.594)", "-0.38 | -1.46 | 0.151 | 1.724", "0.00 | 0.00 | 0.000 | 0.923", "0.25 | 0.95 | 0.060 | 0.523", "0.50 | 1.91 | 0.234 | 0.233", "0.75 | 2.86 | 0.508 | 0.058", "1.00 | 3.81 | 0.870 | 0.000", "1.39 | 5.29 | 1.566 | 0.140", "1.80 | 6.87 | 2.428 | 0.603", "2.22 | 8.45 | (3.277) | 1.412", "2.63 | 10.04 | – | 2.624"]}, "host_crystal": {"primitive_cell_Å": ["-5.5178 0.0000 0.0000", "0.0000 -5.5178 0.0000", "2.7589 2.7589 3.9129"], "supercell_matrix": [[-2, 1, 0], [-1, -1, 1], [2, 1, 3]], "nearest_image_Å": 12.3, "means_over_directions_in_r²SCAN": {"optical_permittivity": 5.65, "static_permittivity": 335.0, "mean_longitudinal_optical_phonon_meV": 91}, "masses_of_one_band_and_valley_in_HSE06": {"electron": {"density_of_states": 1.0, "harmonic_mean": 0.59}, "hole": {"density_of_states": 3.2, "harmonic_mean": 1.2}}}, "notes_on_the_results": {"notes_with_values_in_HSE06_unless_they_name_another_method": ["Au_Ti(0) is never the lowest charge (a negative U), by at least 0.08 eV: +1 and -1 are equal at 1.86 eV from the valence band's edge.", "In the search for starts, HSE06's perfect cell of this host gained energy by distorting, and a defect's two charges may take unequal parts of that gain."]}, "run_times": ["HSE06 relaxation and search for lower electronic states in our DFT code, 3 runs (130 atoms): 26 to 36 s each on one H100.", "HSE06 in our DFT code: both charges' relaxations, the points of both curves, and the searches for lower electronic states (130 atoms): 170 s on one H100.", "HSE06 relaxation of the perfect supercell, and band edges in the primitive cell, in our DFT code (130 atoms): 22 s on one H100.", "HSE06 electron–phonon couplings with the band edges in our DFT code (130 atoms): 111 s on one H100.", "DD-r²SCAN in our DFT code: both charges' relaxations, the points of both curves, and the searches for lower electronic states (130 atoms): 272 s on one H100.", "DD-r²SCAN relaxation of the perfect supercell, and band edges in the primitive cell, in our DFT code (130 atoms): 32 s on one H100.", "HISS in our DFT code: both charges' relaxations, the points of both curves, and the searches for lower electronic states (130 atoms): 277 s on one H100.", "HISS relaxation of the perfect supercell, and band edges in the primitive cell, in our DFT code (130 atoms): 38 s on one H100.", "r²SCAN in our DFT code: both charges' relaxations, the points of both curves, and the searches for lower electronic states (130 atoms): 897 s on 32 vCPUs (AMD EPYC 9755).", "r²SCAN relaxation of the perfect supercell, and band edges in the primitive cell, in our DFT code (130 atoms): 18 s on 32 vCPUs (Intel Xeon)."]}